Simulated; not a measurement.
{"formula": "TbGa2", "space_group": "P6/mmm", "property": "electric field gradients and quadrupole couplings", "method": {"name": "r²SCAN", "program": "our DFT code", "known_error": "In our tests on 74 crystals, 83 quadrupole couplings of various elements lay typically 10% from the measured ones, and within 25% four times in five, though small ones can be far off."}, "notes": ["The gradients are for atoms at rest. Vzz is the tensor's principal value of largest size. A coupling is the size of eQVzz/h, for the isotope's tabulated quadrupole moment Q (Stone, IAEA, INDC(NDS)-0833, 2021).", "In our tests on five metals of lanthanides with 4f in the core, each relaxed in both codes, our DFT code's and VASP's gradients at atoms other than the lanthanide and Pt differed by up to a quarter, and small ones and their asymmetries by more.", "Any hyperfine field from the 4f moments of Tb is left out.", "The remaining notes are on the crystal's structure and ground state.", "Tb is calculated as trivalent, with its 4f electrons held in the core, so their moment and levels are left out. Its PAW file is pslibrary's, regenerated with an added f projector that was set by agreement with VASP."], "caution": "Some of these results are doubtful; see the notes after them.", "structure": {"cell": {"a": 4.178, "c": 4.134}, "sites": [["Tb", "1a", 0, 0, 0], ["Ga", "2d", "1/3", "2/3", 0.5]], "relaxed_in": "r²SCAN", "starting_structure": "a measured one from the Crystallography Open Database"}, "values": {"sites": {"Tb": {"Vzz_1e21_V_per_m2": null}, "Ga": {"Vzz_1e21_V_per_m2": 0.58, "asymmetry": 0.0, "Vzz_axis": "along c", "isotope": "69Ga", "quadrupole_coupling_size_MHz": 2.39, "highest_NQR_line_MHz": 1.19}}}, "ground_state": {"method": "r²SCAN", "program": "our DFT code", "energy_above_hull_meV_per_atom": 0, "magnetic_order_without_4f_moments": "none"}, "notes_on_the_results": {"notes": ["In 10²¹ V/m², Vzz comes out as +2.89 (asymmetry 0.00) at Tb. That isn't given as a value, since the 4f electrons are frozen as a round shell, which leaves out their own gradient.", "At Ga, a coarser mesh of k-points changes the gradient by 6%.", "By Löwdin's projections, Ga's p orbital along the axis of Vzz holds 0.87 electrons, and the two across it 0.78 each on average. These counts move charge from anions to cations, so they compare only between sites with like neighbours, and to about 0.03 electron. In our tests an imbalance of under 0.2 electron followed the gradient poorly."]}, "run_times": {"this_property": ["Our DFT code, r²SCAN single point with electric field gradients (3 atoms, 27×27×27 k-mesh): 10 s on 16 vCPUs (AMD EPYC).", "Our DFT code, r²SCAN single point with electric field gradients (3 atoms, 20×20×20 k-mesh): 16 s on 4 vCPUs (AMD EPYC).", "Our DFT code, r²SCAN single point (3 atoms, 16×16×16 k-mesh): 13 s on 4 vCPUs (AMD EPYC).", "Together these used 4.6 vCPU-minutes."]}}